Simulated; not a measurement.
{"material": "amorphous Dy₀.₈Si₀.₂O₁.₆ on GaN", "family": "amorphous insulators on GaN and silicon carbide", "design": {"channel": "GaN", "host": "Dy", "guest": "Si", "share": 0.2, "nitrogen": 0}, "what": "one periodic stack of amorphous Dy₀.₈Si₀.₂O₁.₆ and GaN(0001), with two interfaces", "formula": "Dy32Ga120H18N120O73Si8", "method": "Quenched from the melt with the learned potential PET-MAD, and partly relaxed in r²SCAN (our DFT code) with the channel's inner planes held. The barriers use this stack's line-up, HSE06 edges for the channel, and dielectric-dependent PBE0 edges for the vibrating glass. The channel is two mirrored halves, whose backs are capped with hydrogen and face each other across a gap.", "check_against_measurements": {"summary": "Barriers for holes were compared with 18 photoemission values from three groups, mostly of simple oxides on GaN. A change of insulator within one group's values was 0.63 eV off, against 1.03 eV for predicting no change, but among the metal oxides alone it was hardly better than predicting no change. Barriers for electrons failed the same check (1.6 eV off, no better than no change), and oxynitrides, the interface's own dipole and the other properties are unchecked.", "properties": {"barrier for holes": {"bar": "missed, with an error in a change of 0.63 eV, where 0.5 was allowed and predicting no change gives 1.03", "least_change_taken_as_resolved": "0.65 eV"}}, "failed": {"barrier for electrons": "an error in a change of 1.63 eV, against a bar of 0.50 and 1.60 for predicting no change"}}, "known_limit": "Against 12 measured cases on GaN and SiC, ten of this method's conduction edges were within about 0.8 eV, as often high as low. MgO's was about 3 eV too low, and that of an oxide of Al and Ti 1.5 eV too high. So a change in the barrier for electrons between insulators was no better than predicting none. Where our DFT code holds a lanthanide's 4f shell in the core, it uses pslibrary's PAW files with an added f projector. That projector was set by agreement with VASP, so a repeat in VASP isn't wholly independent.", "caveats": ["The learned potential treated Dy as Y. DFT has Dy with its 4f shell in the core, so the edges leave out any 4f levels.", "By our own rule, a cell is partly crystallised if its cations' strongest Bragg peak is over half a perfect crystal's. Glassy ones have 0.15 to 0.4 of it, and some lie between.", "The hybrid's gaps of these glasses can miss those of real films by about 2 eV either way. Silica's is 9.9 eV against a measured 8.9 (Afanas'ev and Stesmans, 2000), and MgO's barriers on GaN are 2.3 eV for holes and 0.1 for electrons, against a measured 1.2 and 2.8 (Supardan and colleagues, 2019)."], "quench_ps": 13.8, "partly_crystallised": false, "strongest_bragg_peak_of_the_cations": 0.256, "barriers_ev": {"electrons": 2.315, "holes": 0.653}, "r2scan_gap_at_one_k_point_ev": 1.871, "largest_force_left_ev_angstrom": 0.045, "structure_from_learned_potential": {"lattice_angstrom": [[9.567, 5.524, 0.0], [-9.567, 5.524, 0.0], [0.0, 0.0, 46.178]], "sites_fractional": [["Ga", 0.0064, 0.4989, 0.6058], ["Ga", 0.1594, 0.8228, 0.6064], ["Ga", 0.0084, 0.001, 0.6102], ["Ga", 0.1695, 0.3348, 0.607], ["Ga", 0.335, 0.6658, 0.6051], ["Ga", 0.3336, 0.1635, 0.6105], ["Ga", 0.5013, 0.4969, 0.608], ["Ga", 0.6646, 0.8315, 0.6082], ["Ga", 0.5016, 0.0055, 0.61], ["Ga", 0.6739, 0.3367, 0.6095], ["Ga", 0.8313, 0.6749, 0.6068], ["Ga", 0.8356, 0.1658, 0.6083], ["N", 0.169, 0.6634, 0.5917], ["N", 0.3301, 0.9963, 0.5952], ["N", 0.1709, 0.1686, 0.595], ["N", 0.3363, 0.4989, 0.5932], ["N", 0.5006, 0.8373, 0.5945], ["N", 0.5022, 0.3282, 0.595], ["N", 0.6622, 0.6659, 0.5929], ["N", 0.8371, 0.9974, 0.5954], ["N", 0.6694, 0.1688, 0.5945], ["N", 0.839, 0.5054, 0.5952], ["N", 0.9999, 0.8363, 0.5929], ["N", 0.0014, 0.3305, 0.5931], ["Ga", 0.1669, 0.6665, 0.5503], ["Ga", 0.3334, 0.0001, 0.5523], ["Ga", 0.1673, 0.1663, 0.5521], ["Ga", 0.334, 0.4996, 0.5511], ["Ga", 0.5007, 0.8348, 0.5517], ["Ga", 0.5001, 0.332, 0.5523], ["Ga", 0.6657, 0.6666, 0.5512], ["Ga", 0.8344, 0.9994, 0.5524], ["Ga", 0.6669, 0.1669, 0.5521], ["Ga", 0.8337, 0.5006, 0.5519], ["Ga", 0.9999, 0.8344, 0.5512], ["Ga", 1.0, 0.3324, 0.5511], ["N", 0.0, 0.5, 0.5375], ["N", 0.1667, 0.8333, 0.5375], ["N", 0.0, 0.0, 0.5375], ["N", 0.1667, 0.3333, 0.5375], ["N", 0.3333, 0.6667, 0.5375], ["N", 0.3333, 0.1667, 0.5375], ["N", 0.5, 0.5, 0.5375], ["N", 0.6667, 0.8333, 0.5375], ["N", 0.5, 0.0, 0.5375], ["N", 0.6667, 0.3333, 0.5375], ["N", 0.8333, 0.6667, 0.5375], ["N", 0.8333, 0.1667, 0.5375], ["Ga", 0.0, 0.5, 0.4951], ["Ga", 0.1667, 0.8333, 0.4951], ["Ga", 0.0, 0.0, 0.4951], ["Ga", 0.1667, 0.3333, 0.4951], ["Ga", 0.3333, 0.6667, 0.4951], ["Ga", 0.3333, 0.1667, 0.4951], ["Ga", 0.5, 0.5, 0.4951], ["Ga", 0.6667, 0.8333, 0.4951], ["Ga", 0.5, 0.0, 0.4951], ["Ga", 0.6667, 0.3333, 0.4951], ["Ga", 0.8333, 0.6667, 0.4951], ["Ga", 0.8333, 0.1667, 0.4951], ["N", 0.1667, 0.6667, 0.4812], ["N", 0.3333, 1.0, 0.4812], ["N", 0.1667, 0.1667, 0.4812], ["N", 0.3333, 0.5, 0.4812], ["N", 0.5, 0.8333, 0.4812], ["N", 0.5, 0.3333, 0.4812], ["N", 0.6667, 0.6667, 0.4812], ["N", 0.8333, 1.0, 0.4812], ["N", 0.6667, 0.1667, 0.4812], ["N", 0.8333, 0.5, 0.4812], ["N", 0.0, 0.8333, 0.4812], ["N", 1.0, 0.3333, 0.4812], ["Ga", 0.1667, 0.6667, 0.4389], ["Ga", 0.3333, 1.0, 0.4389], ["Ga", 0.1667, 0.1667, 0.4389], ["Ga", 0.3333, 0.5, 0.4389], ["Ga", 0.5, 0.8333, 0.4389], ["Ga", 0.5, 0.3333, 0.4389], ["Ga", 0.6667, 0.6667, 0.4389], ["Ga", 0.8333, 1.0, 0.4389], ["Ga", 0.6667, 0.1667, 0.4389], ["Ga", 0.8333, 0.5, 0.4389], ["Ga", 0.0, 0.8333, 0.4389], ["Ga", 1.0, 0.3333, 0.4389], ["N", 0.0, 0.5, 0.425], ["N", 0.1667, 0.8333, 0.425], ["N", 0.0, 0.0, 0.425], ["N", 0.1667, 0.3333, 0.425], ["N", 0.3333, 0.6667, 0.425], ["N", 0.3333, 0.1667, 0.425], ["N", 0.5, 0.5, 0.425], ["N", 0.6667, 0.8333, 0.425], ["N", 0.5, 0.0, 0.425], ["N", 0.6667, 0.3333, 0.425], ["N", 0.8333, 0.6667, 0.425], ["N", 0.8333, 0.1667, 0.425], ["Ga", 0.0, 0.5, 0.3826], ["Ga", 0.1667, 0.8333, 0.3826], ["Ga", 0.0, 0.0, 0.3826], ["Ga", 0.1667, 0.3333, 0.3826], ["Ga", 0.3333, 0.6667, 0.3826], ["Ga", 0.3333, 0.1667, 0.3826], ["Ga", 0.5, 0.5, 0.3826], ["Ga", 0.6667, 0.8333, 0.3826], ["Ga", 0.5, 0.0, 0.3826], ["Ga", 0.6667, 0.3333, 0.3826], ["Ga", 0.8333, 0.6667, 0.3826], ["Ga", 0.8333, 0.1667, 0.3826], ["N", 0.1667, 0.6667, 0.3688], ["N", 0.3333, 1.0, 0.3688], ["N", 0.1667, 0.1667, 0.3688], ["N", 0.3333, 0.5, 0.3688], ["N", 0.5, 0.8333, 0.3688], ["N", 0.5, 0.3333, 0.3688], ["N", 0.6667, 0.6667, 0.3688], ["N", 0.8333, 1.0, 0.3688], ["N", 0.6667, 0.1667, 0.3688], ["N", 0.8333, 0.5, 0.3688], ["N", 0.0, 0.8333, 0.3688], ["N", 1.0, 0.3333, 0.3688], ["H", 0.3333, 1.0, 0.3467], ["H", 0.1667, 0.1667, 0.3467], ["H", 0.3333, 0.5, 0.3467], ["H", 0.5, 0.8333, 0.3467], ["H", 0.6667, 0.6667, 0.3467], ["H", 0.6667, 0.1667, 0.3467], ["H", 0.8333, 0.5, 0.3467], ["H", 0.0, 0.8333, 0.3467], ["H", 1.0, 0.3333, 0.3467], ["Ga", 0.0055, 0.509, 1.0], ["Ga", 0.1703, 0.8443, 0.0027], ["Ga", 0.0055, 0.0076, 0.9988], ["Ga", 0.1748, 0.3406, 0.9999], ["Ga", 0.3409, 0.6741, 0.9964], ["Ga", 0.3393, 0.1772, 0.9983], ["Ga", 0.5057, 0.5066, 0.0015], ["Ga", 0.668, 0.8374, 0.0002], ["Ga", 0.5017, 0.0053, 0.0035], ["Ga", 0.6788, 0.3399, 0.0002], ["Ga", 0.8414, 0.6749, 0.0018], ["Ga", 0.8296, 0.1644, 0.001], ["N", 0.1735, 0.6734, 0.0129], ["N", 0.3386, 0.0129, 0.0145], ["N", 0.1735, 0.1746, 0.0137], ["N", 0.3372, 0.5077, 0.0136], ["N", 0.5012, 0.835, 0.0144], ["N", 0.5088, 0.339, 0.0127], ["N", 0.6711, 0.673, 0.0136], ["N", 0.836, 0.0016, 0.0139], ["N", 0.6713, 0.1725, 0.0155], ["N", 0.8407, 0.5076, 0.0148], ["N", 0.0033, 0.8432, 0.0152], ["N", 0.0021, 0.3357, 0.0112], ["Ga", 0.1685, 0.6674, 0.0557], ["Ga", 0.3341, 0.0025, 0.0567], ["Ga", 0.1677, 0.1673, 0.0559], ["Ga", 0.3335, 0.5016, 0.056], ["Ga", 0.4995, 0.8322, 0.0563], ["Ga", 0.5009, 0.3332, 0.0558], ["Ga", 0.6674, 0.6679, 0.0564], ["Ga", 0.8339, 0.9996, 0.0562], ["Ga", 0.6677, 0.1678, 0.0571], ["Ga", 0.8343, 0.5008, 0.0566], ["Ga", 0.0003, 0.835, 0.0568], ["Ga", 0.0004, 0.3335, 0.0556], ["N", 0.0, 0.5, 0.0701], ["N", 0.1667, 0.8333, 0.0701], ["N", 0.0, 0.0, 0.0701], ["N", 0.1667, 0.3333, 0.0701], ["N", 0.3333, 0.6667, 0.0701], ["N", 0.3333, 0.1667, 0.0701], ["N", 0.5, 0.5, 0.0701], ["N", 0.6667, 0.8333, 0.0701], ["N", 0.5, 0.0, 0.0701], ["N", 0.6667, 0.3333, 0.0701], ["N", 0.8333, 0.6667, 0.0701], ["N", 0.8333, 0.1667, 0.0701], ["Ga", 0.0, 0.5, 0.1125], ["Ga", 0.1667, 0.8333, 0.1125], ["Ga", 0.0, 0.0, 0.1125], ["Ga", 0.1667, 0.3333, 0.1125], ["Ga", 0.3333, 0.6667, 0.1125], ["Ga", 0.3333, 0.1667, 0.1125], ["Ga", 0.5, 0.5, 0.1125], ["Ga", 0.6667, 0.8333, 0.1125], ["Ga", 0.5, 0.0, 0.1125], ["Ga", 0.6667, 0.3333, 0.1125], ["Ga", 0.8333, 0.6667, 0.1125], ["Ga", 0.8333, 0.1667, 0.1125], ["N", 0.1667, 0.6667, 0.1263], ["N", 0.3333, 1.0, 0.1263], ["N", 0.1667, 0.1667, 0.1263], ["N", 0.3333, 0.5, 0.1263], ["N", 0.5, 0.8333, 0.1263], ["N", 0.5, 0.3333, 0.1263], ["N", 0.6667, 0.6667, 0.1263], ["N", 0.8333, 1.0, 0.1263], ["N", 0.6667, 0.1667, 0.1263], ["N", 0.8333, 0.5, 0.1263], ["N", 0.0, 0.8333, 0.1263], ["N", 1.0, 0.3333, 0.1263], ["Ga", 0.1667, 0.6667, 0.1687], ["Ga", 0.3333, 1.0, 0.1687], ["Ga", 0.1667, 0.1667, 0.1687], ["Ga", 0.3333, 0.5, 0.1687], ["Ga", 0.5, 0.8333, 0.1687], ["Ga", 0.5, 0.3333, 0.1687], ["Ga", 0.6667, 0.6667, 0.1687], ["Ga", 0.8333, 1.0, 0.1687], ["Ga", 0.6667, 0.1667, 0.1687], ["Ga", 0.8333, 0.5, 0.1687], ["Ga", 0.0, 0.8333, 0.1687], ["Ga", 1.0, 0.3333, 0.1687], ["N", 0.0, 0.5, 0.1826], ["N", 0.1667, 0.8333, 0.1826], ["N", 0.0, 0.0, 0.1826], ["N", 0.1667, 0.3333, 0.1826], ["N", 0.3333, 0.6667, 0.1826], ["N", 0.3333, 0.1667, 0.1826], ["N", 0.5, 0.5, 0.1826], ["N", 0.6667, 0.8333, 0.1826], ["N", 0.5, 0.0, 0.1826], ["N", 0.6667, 0.3333, 0.1826], ["N", 0.8333, 0.6667, 0.1826], ["N", 0.8333, 0.1667, 0.1826], ["Ga", 0.0, 0.5, 0.225], ["Ga", 0.1667, 0.8333, 0.225], ["Ga", 0.0, 0.0, 0.225], ["Ga", 0.1667, 0.3333, 0.225], ["Ga", 0.3333, 0.6667, 0.225], ["Ga", 0.3333, 0.1667, 0.225], ["Ga", 0.5, 0.5, 0.225], ["Ga", 0.6667, 0.8333, 0.225], ["Ga", 0.5, 0.0, 0.225], ["Ga", 0.6667, 0.3333, 0.225], ["Ga", 0.8333, 0.6667, 0.225], ["Ga", 0.8333, 0.1667, 0.225], ["N", 0.1667, 0.6667, 0.2388], ["N", 0.3333, 1.0, 0.2388], ["N", 0.1667, 0.1667, 0.2388], ["N", 0.3333, 0.5, 0.2388], ["N", 0.5, 0.8333, 0.2388], ["N", 0.5, 0.3333, 0.2388], ["N", 0.6667, 0.6667, 0.2388], ["N", 0.8333, 1.0, 0.2388], ["N", 0.6667, 0.1667, 0.2388], ["N", 0.8333, 0.5, 0.2388], ["N", 0.0, 0.8333, 0.2388], ["N", 1.0, 0.3333, 0.2388], ["H", 0.3333, 1.0, 0.2609], ["H", 0.1667, 0.1667, 0.2609], ["H", 0.3333, 0.5, 0.2609], ["H", 0.5, 0.8333, 0.2609], ["H", 0.6667, 0.6667, 0.2609], ["H", 0.6667, 0.1667, 0.2609], ["H", 0.8333, 0.5, 0.2609], ["H", 0.0, 0.8333, 0.2609], ["H", 1.0, 0.3333, 0.2609], ["O", 0.4327, 0.9024, 0.8717], ["O", 0.8927, 0.4145, 0.8449], ["O", 0.8402, 0.1604, 0.6477], ["Si", 0.9206, 0.2982, 0.8301], ["O", 0.8345, 0.044, 0.7646], ["O", 0.0114, 0.8647, 0.7693], ["O", 0.5481, 0.1599, 0.8852], ["Dy", 0.4683, 0.8325, 0.6739], ["O", 0.7194, 0.5301, 0.7013], ["O", 0.0684, 0.1191, 0.9035], ["O", 0.7576, 0.7144, 0.9143], ["O", 0.9205, 0.5809, 0.7541], ["Dy", 0.024, 0.6854, 0.7933], ["O", 0.5242, 0.0131, 0.9646], ["O", 0.012, 0.5211, 0.9586], ["O", 0.1864, 0.2946, 0.7602], ["O", 0.8106, 0.6854, 0.6461], ["O", 0.1084, 0.767, 0.6437], ["O", 0.5032, 0.4819, 0.6472], ["Dy", 0.3282, 0.4967, 0.7298], ["O", 0.0253, 0.0453, 0.96], ["Dy", 0.0651, 0.1162, 0.8532], ["Dy", 0.6287, 0.9107, 0.8513], ["O", 0.503, 0.0179, 0.6499], ["O", 0.0247, 0.731, 0.6996], ["Dy", 0.9758, 0.2636, 0.7422], ["Dy", 0.8662, 0.8935, 0.7989], ["O", 0.3736, 0.1296, 0.7786], ["O", 0.5754, 0.715, 0.8774], ["Dy", 0.4277, 0.3829, 0.8618], ["Dy", 0.1949, 0.4428, 0.7979], ["O", 0.6272, 0.8162, 0.8109], ["Si", 0.5194, 0.2694, 0.7885], ["O", 0.2021, 0.3534, 0.9582], ["Dy", 0.5426, 0.6705, 0.9231], ["O", 0.9957, 0.1531, 0.7047], ["Dy", 0.6333, 0.6496, 0.6766], ["O", 0.1868, 0.5199, 0.6941], ["Dy", 0.194, 0.9256, 0.6755], ["O", 0.3863, 0.4692, 0.8251], ["O", 0.3444, 0.6832, 0.956], ["Si", 0.8642, 0.4218, 0.9409], ["Dy", 0.6602, 0.8663, 0.7358], ["O", 0.2809, 0.1533, 0.8631], ["Dy", 0.168, 0.0926, 0.7641], ["O", 0.3828, 0.4225, 0.9124], ["Dy", 0.1656, 0.0189, 0.929], ["O", 0.7993, 0.1185, 0.9602], ["O", 0.8485, 0.3271, 0.7154], ["Dy", 0.6971, 0.0933, 0.7903], ["O", 0.0673, 0.3111, 0.8414], ["O", 0.734, 0.3449, 0.9625], ["O", 0.6493, 0.4803, 0.8702], ["Dy", 0.4018, 0.067, 0.8428], ["O", 0.0382, 0.0158, 0.6509], ["O", 0.0303, 0.489, 0.6469], ["O", 0.1777, 0.8731, 0.9642], ["Dy", 0.2024, 0.7407, 0.9364], ["Dy", 0.7482, 0.3605, 0.8786], ["Dy", 0.7208, 0.395, 0.7372], ["O", 0.1379, 0.4922, 0.7511], ["O", 0.372, 0.3677, 0.7015], ["Dy", 0.3854, 0.7879, 0.7899], ["O", 0.0264, 0.7877, 0.9154], ["O", 0.3126, 0.644, 0.6458], ["O", 0.7833, 0.1437, 0.8379], ["O", 0.4875, 0.5024, 0.9614], ["Dy", 0.9992, 0.2057, 0.934], ["O", 0.9334, 0.3064, 0.7947], ["Si", 0.4793, 0.0036, 0.8994], ["O", 0.3239, 0.1542, 0.6518], ["Dy", 0.7124, 0.1912, 0.6791], ["O", 0.6064, 0.9828, 0.9152], ["O", 0.7012, 0.3552, 0.6501], ["O", 0.6452, 0.8492, 0.959], ["O", 0.8565, 0.6816, 0.9631], ["Si", 0.8721, 0.686, 0.929], ["Dy", 0.1809, 0.2099, 0.6812], ["Si", 0.3526, 0.3692, 0.9457], ["O", 0.2355, 0.8127, 0.7625], ["O", 0.503, 0.977, 0.8177], ["Dy", 0.4044, 0.0196, 0.7356], ["O", 0.5204, 0.2757, 0.824], ["Dy", 0.9025, 0.5807, 0.6659], ["O", 0.7942, 0.8301, 0.7037], ["Si", 0.6436, 0.9935, 0.95], ["O", 0.0798, 0.0676, 0.809], ["O", 0.6433, 0.2446, 0.7754], ["Si", 0.1766, 0.5041, 0.6594], ["Dy", 0.7706, 0.7114, 0.8647], ["O", 0.4048, 0.6094, 0.7723], ["O", 0.2196, 0.0538, 0.716], ["O", 0.6622, 0.9919, 0.6977], ["Dy", 0.5671, 0.5958, 0.7947], ["O", 0.8508, 0.9298, 0.8522], ["O", 0.3387, 0.9577, 0.9178], ["Dy", 0.8481, 0.9933, 0.672], ["O", 0.8526, 0.7016, 0.8205], ["O", 0.7216, 0.735, 0.7623], ["Dy", 0.5068, 0.3201, 0.675], ["O", 0.3401, 0.2197, 0.9565], ["O", 0.3187, 0.8556, 0.7019], ["Dy", 0.8845, 0.7444, 0.7324], ["O", 0.8833, 0.3238, 0.9174], ["O", 0.4954, 0.6917, 0.7074], ["O", 0.8383, 0.5252, 0.9187], ["O", 0.553, 0.4118, 0.7721], ["O", 0.5551, 0.2101, 0.7098], ["O", 0.1774, 0.3633, 0.648], ["Dy", 0.1402, 0.6593, 0.7268], ["O", 0.6467, 0.8241, 0.6486], ["O", 0.5361, 0.9471, 0.758], ["O", 0.1853, 0.635, 0.81]]}, "structure_after_r2scan": {"lattice_angstrom": [[9.567, 5.524, 0.0], [-9.567, 5.524, 0.0], [0.0, 0.0, 46.178]], "sites_fractional": [["Ga", 0.0031, 0.4962, 0.6058], ["Ga", 0.1555, 0.8191, 0.6065], ["Ga", 0.0042, 0.998, 0.61], ["Ga", 0.1664, 0.3319, 0.6069], ["Ga", 0.3316, 0.6622, 0.6051], ["Ga", 0.3294, 0.1594, 0.6103], ["Ga", 0.4984, 0.493, 0.6076], ["Ga", 0.6604, 0.8272, 0.6083], ["Ga", 0.4983, 0.0021, 0.6098], ["Ga", 0.6702, 0.3326, 0.6093], ["Ga", 0.8281, 0.6718, 0.6071], ["Ga", 0.8319, 0.1622, 0.6082], ["N", 0.1661, 0.6604, 0.5917], ["N", 0.3265, 0.9928, 0.5952], ["N", 0.1675, 0.1658, 0.5949], ["N", 0.3334, 0.496, 0.5931], ["N", 0.4972, 0.8338, 0.5944], ["N", 0.4989, 0.3241, 0.5948], ["N", 0.6594, 0.6627, 0.5928], ["N", 0.8332, 0.9938, 0.5953], ["N", 0.6664, 0.1655, 0.5943], ["N", 0.8359, 0.5025, 0.5952], ["N", 0.9965, 0.8335, 0.5929], ["N", 0.9983, 0.3277, 0.5932], ["Ga", 0.1666, 0.6663, 0.5504], ["Ga", 0.3329, 0.9995, 0.5524], ["Ga", 0.1669, 0.1661, 0.5521], ["Ga", 0.3337, 0.4993, 0.5511], ["Ga", 0.5002, 0.8344, 0.5518], ["Ga", 0.4997, 0.3314, 0.5523], ["Ga", 0.6655, 0.6664, 0.5512], ["Ga", 0.8338, 0.9989, 0.5525], ["Ga", 0.6665, 0.1666, 0.5521], ["Ga", 0.8333, 0.5004, 0.552], ["Ga", 0.9993, 0.834, 0.5513], ["Ga", 0.9996, 0.3321, 0.5512], ["N", 0.0, 0.5, 0.5375], ["N", 0.1667, 0.8333, 0.5375], ["N", 0.0, 0.0, 0.5375], ["N", 0.1667, 0.3333, 0.5375], ["N", 0.3333, 0.6667, 0.5375], ["N", 0.3333, 0.1667, 0.5375], ["N", 0.5, 0.5, 0.5375], ["N", 0.6667, 0.8333, 0.5375], ["N", 0.5, 0.0, 0.5375], ["N", 0.6667, 0.3333, 0.5375], ["N", 0.8333, 0.6667, 0.5375], ["N", 0.8333, 0.1667, 0.5375], ["Ga", 0.0, 0.5, 0.4951], ["Ga", 0.1667, 0.8333, 0.4951], ["Ga", 0.0, 0.0, 0.4951], ["Ga", 0.1667, 0.3333, 0.4951], ["Ga", 0.3333, 0.6667, 0.4951], ["Ga", 0.3333, 0.1667, 0.4951], ["Ga", 0.5, 0.5, 0.4951], ["Ga", 0.6667, 0.8333, 0.4951], ["Ga", 0.5, 0.0, 0.4951], ["Ga", 0.6667, 0.3333, 0.4951], ["Ga", 0.8333, 0.6667, 0.4951], ["Ga", 0.8333, 0.1667, 0.4951], ["N", 0.1667, 0.6667, 0.4812], ["N", 0.3333, 1.0, 0.4812], ["N", 0.1667, 0.1667, 0.4812], ["N", 0.3333, 0.5, 0.4812], ["N", 0.5, 0.8333, 0.4812], ["N", 0.5, 0.3333, 0.4812], ["N", 0.6667, 0.6667, 0.4812], ["N", 0.8333, 1.0, 0.4812], ["N", 0.6667, 0.1667, 0.4812], ["N", 0.8333, 0.5, 0.4812], ["N", 0.0, 0.8333, 0.4812], ["N", 1.0, 0.3333, 0.4812], ["Ga", 0.1667, 0.6667, 0.4389], ["Ga", 0.3333, 1.0, 0.4389], ["Ga", 0.1667, 0.1667, 0.4389], ["Ga", 0.3333, 0.5, 0.4389], ["Ga", 0.5, 0.8333, 0.4389], ["Ga", 0.5, 0.3333, 0.4389], ["Ga", 0.6667, 0.6667, 0.4389], ["Ga", 0.8333, 1.0, 0.4389], ["Ga", 0.6667, 0.1667, 0.4389], ["Ga", 0.8333, 0.5, 0.4389], ["Ga", 0.0, 0.8333, 0.4389], ["Ga", 1.0, 0.3333, 0.4389], ["N", 0.0, 0.5, 0.425], ["N", 0.1667, 0.8333, 0.425], ["N", 0.0, 0.0, 0.425], ["N", 0.1667, 0.3333, 0.425], ["N", 0.3333, 0.6667, 0.425], ["N", 0.3333, 0.1667, 0.425], ["N", 0.5, 0.5, 0.425], ["N", 0.6667, 0.8333, 0.425], ["N", 0.5, 0.0, 0.425], ["N", 0.6667, 0.3333, 0.425], ["N", 0.8333, 0.6667, 0.425], ["N", 0.8333, 0.1667, 0.425], ["Ga", 0.0, 0.5, 0.3826], ["Ga", 0.1667, 0.8333, 0.3826], ["Ga", 0.0, 0.0, 0.3826], ["Ga", 0.1667, 0.3333, 0.3826], ["Ga", 0.3333, 0.6667, 0.3826], ["Ga", 0.3333, 0.1667, 0.3826], ["Ga", 0.5, 0.5, 0.3826], ["Ga", 0.6667, 0.8333, 0.3826], ["Ga", 0.5, 0.0, 0.3826], ["Ga", 0.6667, 0.3333, 0.3826], ["Ga", 0.8333, 0.6667, 0.3826], ["Ga", 0.8333, 0.1667, 0.3826], ["N", 0.1667, 0.6667, 0.3688], ["N", 0.3333, 1.0, 0.3688], ["N", 0.1667, 0.1667, 0.3688], ["N", 0.3333, 0.5, 0.3688], ["N", 0.5, 0.8333, 0.3688], ["N", 0.5, 0.3333, 0.3688], ["N", 0.6667, 0.6667, 0.3688], ["N", 0.8333, 1.0, 0.3688], ["N", 0.6667, 0.1667, 0.3688], ["N", 0.8333, 0.5, 0.3688], ["N", 0.0, 0.8333, 0.3688], ["N", 1.0, 0.3333, 0.3688], ["H", 0.3333, 1.0, 0.3467], ["H", 0.1667, 0.1667, 0.3467], ["H", 0.3333, 0.5, 0.3467], ["H", 0.5, 0.8333, 0.3467], ["H", 0.6667, 0.6667, 0.3467], ["H", 0.6667, 0.1667, 0.3467], ["H", 0.8333, 0.5, 0.3467], ["H", 0.0, 0.8333, 0.3467], ["H", 1.0, 0.3333, 0.3467], ["Ga", 0.0025, 0.5059, 0.9994], ["Ga", 0.167, 0.8414, 0.002], ["Ga", 0.0025, 0.0048, 0.9985], ["Ga", 0.1719, 0.3379, 0.9996], ["Ga", 0.3378, 0.6718, 0.996], ["Ga", 0.3361, 0.1741, 0.9978], ["Ga", 0.5026, 0.5037, 0.0008], ["Ga", 0.6652, 0.8343, 0.9998], ["Ga", 0.4985, 0.0025, 0.0032], ["Ga", 0.6759, 0.3374, 0.9997], ["Ga", 0.8386, 0.6719, 0.0014], ["Ga", 0.826, 0.161, 0.0007], ["N", 0.1705, 0.6709, 0.0126], ["N", 0.3353, 0.0101, 0.0142], ["N", 0.1711, 0.1723, 0.0135], ["N", 0.3348, 0.5053, 0.0133], ["N", 0.499, 0.8327, 0.0143], ["N", 0.5059, 0.3364, 0.0124], ["N", 0.6683, 0.6699, 0.0132], ["N", 0.8332, 0.9989, 0.0138], ["N", 0.6684, 0.17, 0.0153], ["N", 0.8383, 0.5049, 0.0146], ["N", 0.0004, 0.8403, 0.0149], ["N", 0.9992, 0.3329, 0.0111], ["Ga", 0.168, 0.6671, 0.0555], ["Ga", 0.3335, 0.0022, 0.0565], ["Ga", 0.1674, 0.167, 0.0557], ["Ga", 0.3332, 0.5015, 0.0557], ["Ga", 0.4992, 0.8319, 0.0562], ["Ga", 0.5006, 0.3329, 0.0555], ["Ga", 0.667, 0.6675, 0.0561], ["Ga", 0.8335, 0.9992, 0.056], ["Ga", 0.6672, 0.1675, 0.0569], ["Ga", 0.834, 0.5005, 0.0564], ["Ga", 0.9999, 0.8348, 0.0565], ["Ga", 1.0, 0.3332, 0.0555], ["N", 0.0, 0.5, 0.0701], ["N", 0.1667, 0.8333, 0.0701], ["N", 0.0, 0.0, 0.0701], ["N", 0.1667, 0.3333, 0.0701], ["N", 0.3333, 0.6667, 0.0701], ["N", 0.3333, 0.1667, 0.0701], ["N", 0.5, 0.5, 0.0701], ["N", 0.6667, 0.8333, 0.0701], ["N", 0.5, 0.0, 0.0701], ["N", 0.6667, 0.3333, 0.0701], ["N", 0.8333, 0.6667, 0.0701], ["N", 0.8333, 0.1667, 0.0701], ["Ga", 0.0, 0.5, 0.1125], ["Ga", 0.1667, 0.8333, 0.1125], ["Ga", 0.0, 0.0, 0.1125], ["Ga", 0.1667, 0.3333, 0.1125], ["Ga", 0.3333, 0.6667, 0.1125], ["Ga", 0.3333, 0.1667, 0.1125], ["Ga", 0.5, 0.5, 0.1125], ["Ga", 0.6667, 0.8333, 0.1125], ["Ga", 0.5, 0.0, 0.1125], ["Ga", 0.6667, 0.3333, 0.1125], ["Ga", 0.8333, 0.6667, 0.1125], ["Ga", 0.8333, 0.1667, 0.1125], ["N", 0.1667, 0.6667, 0.1263], ["N", 0.3333, 1.0, 0.1263], ["N", 0.1667, 0.1667, 0.1263], ["N", 0.3333, 0.5, 0.1263], ["N", 0.5, 0.8333, 0.1263], ["N", 0.5, 0.3333, 0.1263], ["N", 0.6667, 0.6667, 0.1263], ["N", 0.8333, 1.0, 0.1263], ["N", 0.6667, 0.1667, 0.1263], ["N", 0.8333, 0.5, 0.1263], ["N", 0.0, 0.8333, 0.1263], ["N", 1.0, 0.3333, 0.1263], ["Ga", 0.1667, 0.6667, 0.1687], ["Ga", 0.3333, 1.0, 0.1687], ["Ga", 0.1667, 0.1667, 0.1687], ["Ga", 0.3333, 0.5, 0.1687], ["Ga", 0.5, 0.8333, 0.1687], ["Ga", 0.5, 0.3333, 0.1687], ["Ga", 0.6667, 0.6667, 0.1687], ["Ga", 0.8333, 1.0, 0.1687], ["Ga", 0.6667, 0.1667, 0.1687], ["Ga", 0.8333, 0.5, 0.1687], ["Ga", 0.0, 0.8333, 0.1687], ["Ga", 1.0, 0.3333, 0.1687], ["N", 0.0, 0.5, 0.1826], ["N", 0.1667, 0.8333, 0.1826], ["N", 0.0, 0.0, 0.1826], ["N", 0.1667, 0.3333, 0.1826], ["N", 0.3333, 0.6667, 0.1826], ["N", 0.3333, 0.1667, 0.1826], ["N", 0.5, 0.5, 0.1826], ["N", 0.6667, 0.8333, 0.1826], ["N", 0.5, 0.0, 0.1826], ["N", 0.6667, 0.3333, 0.1826], ["N", 0.8333, 0.6667, 0.1826], ["N", 0.8333, 0.1667, 0.1826], ["Ga", 0.0, 0.5, 0.225], ["Ga", 0.1667, 0.8333, 0.225], ["Ga", 0.0, 0.0, 0.225], ["Ga", 0.1667, 0.3333, 0.225], ["Ga", 0.3333, 0.6667, 0.225], ["Ga", 0.3333, 0.1667, 0.225], ["Ga", 0.5, 0.5, 0.225], ["Ga", 0.6667, 0.8333, 0.225], ["Ga", 0.5, 0.0, 0.225], ["Ga", 0.6667, 0.3333, 0.225], ["Ga", 0.8333, 0.6667, 0.225], ["Ga", 0.8333, 0.1667, 0.225], ["N", 0.1667, 0.6667, 0.2388], ["N", 0.3333, 1.0, 0.2388], ["N", 0.1667, 0.1667, 0.2388], ["N", 0.3333, 0.5, 0.2388], ["N", 0.5, 0.8333, 0.2388], ["N", 0.5, 0.3333, 0.2388], ["N", 0.6667, 0.6667, 0.2388], ["N", 0.8333, 1.0, 0.2388], ["N", 0.6667, 0.1667, 0.2388], ["N", 0.8333, 0.5, 0.2388], ["N", 0.0, 0.8333, 0.2388], ["N", 1.0, 0.3333, 0.2388], ["H", 0.3333, 1.0, 0.2609], ["H", 0.1667, 0.1667, 0.2609], ["H", 0.3333, 0.5, 0.2609], ["H", 0.5, 0.8333, 0.2609], ["H", 0.6667, 0.6667, 0.2609], ["H", 0.6667, 0.1667, 0.2609], ["H", 0.8333, 0.5, 0.2609], ["H", 0.0, 0.8333, 0.2609], ["H", 1.0, 0.3333, 0.2609], ["O", 0.4236, 0.8887, 0.8724], ["O", 0.8765, 0.4048, 0.8435], ["O", 0.8301, 0.1513, 0.6474], ["Si", 0.9038, 0.2866, 0.8293], ["O", 0.8192, 0.0303, 0.7639], ["O", 0.995, 0.8503, 0.7695], ["O", 0.5373, 0.1477, 0.8844], ["Dy", 0.4584, 0.8264, 0.6742], ["O", 0.7082, 0.5192, 0.7009], ["O", 0.0544, 0.1097, 0.9031], ["O", 0.7447, 0.7001, 0.9139], ["O", 0.908, 0.569, 0.7533], ["Dy", 0.0063, 0.6705, 0.7926], ["O", 0.515, 0.004, 0.9643], ["O", 0.006, 0.5138, 0.958], ["O", 0.1711, 0.2826, 0.7594], ["O", 0.8012, 0.6762, 0.6462], ["O", 0.0979, 0.7594, 0.6433], ["O", 0.497, 0.4728, 0.6464], ["Dy", 0.3162, 0.4866, 0.7301], ["O", 0.0183, 0.0384, 0.9597], ["Dy", 0.0479, 0.1052, 0.8528], ["Dy", 0.6164, 0.8991, 0.8506], ["O", 0.4987, 0.0128, 0.6495], ["O", 0.0126, 0.7229, 0.6993], ["Dy", 0.9612, 0.2533, 0.7424], ["Dy", 0.8495, 0.8817, 0.7984], ["O", 0.3564, 0.1192, 0.7771], ["O", 0.5649, 0.703, 0.8764], ["Dy", 0.4129, 0.3654, 0.8614], ["Dy", 0.1824, 0.4297, 0.7977], ["O", 0.6128, 0.8115, 0.8093], ["Si", 0.5023, 0.2551, 0.7883], ["O", 0.1955, 0.3466, 0.9579], ["Dy", 0.5328, 0.6614, 0.9224], ["O", 0.983, 0.1492, 0.7039], ["Dy", 0.6193, 0.6385, 0.6769], ["O", 0.1786, 0.5126, 0.694], ["Dy", 0.1798, 0.9159, 0.6757], ["O", 0.3723, 0.4526, 0.8249], ["O", 0.3363, 0.6782, 0.9557], ["Si", 0.8577, 0.4146, 0.9404], ["Dy", 0.6447, 0.8533, 0.7358], ["O", 0.2619, 0.1365, 0.8629], ["Dy", 0.1513, 0.08, 0.7638], ["O", 0.3722, 0.413, 0.9119], ["Dy", 0.1558, 0.0113, 0.928], ["O", 0.7911, 0.1115, 0.9603], ["O", 0.8385, 0.3221, 0.7152], ["Dy", 0.6795, 0.0769, 0.79], ["O", 0.0507, 0.2995, 0.8404], ["O", 0.7265, 0.34, 0.9617], ["O", 0.6354, 0.4645, 0.8696], ["Dy", 0.3898, 0.0528, 0.8442], ["O", 0.0292, 0.0098, 0.6507], ["O", 0.0238, 0.4838, 0.6467], ["O", 0.1704, 0.8664, 0.9634], ["Dy", 0.1946, 0.7345, 0.9356], ["Dy", 0.7374, 0.3489, 0.8784], ["Dy", 0.7058, 0.3833, 0.7372], ["O", 0.1252, 0.4811, 0.7511], ["O", 0.3646, 0.3633, 0.7007], ["Dy", 0.369, 0.7739, 0.7896], ["O", 0.0168, 0.7819, 0.9147], ["O", 0.3054, 0.6381, 0.6456], ["O", 0.7666, 0.1326, 0.8379], ["O", 0.4807, 0.4959, 0.9607], ["Dy", 0.9922, 0.1992, 0.9342], ["O", 0.9145, 0.291, 0.7939], ["Si", 0.4709, 0.9932, 0.8996], ["O", 0.3146, 0.1461, 0.6514], ["Dy", 0.7051, 0.1836, 0.6794], ["O", 0.5995, 0.9757, 0.9153], ["O", 0.6932, 0.3465, 0.6498], ["O", 0.6385, 0.8414, 0.9586], ["O", 0.8507, 0.6738, 0.9626], ["Si", 0.8634, 0.6772, 0.9285], ["Dy", 0.1709, 0.2017, 0.6815], ["Si", 0.3454, 0.3621, 0.9453], ["O", 0.219, 0.8004, 0.762], ["O", 0.4843, 0.9626, 0.8175], ["Dy", 0.3908, 0.0103, 0.7358], ["O", 0.5008, 0.2579, 0.8238], ["Dy", 0.8909, 0.5701, 0.6662], ["O", 0.7811, 0.8195, 0.7036], ["Si", 0.6359, 0.9856, 0.9501], ["O", 0.0616, 0.0574, 0.8084], ["O", 0.6239, 0.2273, 0.7748], ["Si", 0.1695, 0.4978, 0.6594], ["Dy", 0.7542, 0.6961, 0.8641], ["O", 0.3915, 0.5958, 0.7729], ["O", 0.2042, 0.0464, 0.7157], ["O", 0.6521, 0.9822, 0.6975], ["Dy", 0.5587, 0.5849, 0.7953], ["O", 0.8361, 0.9158, 0.851], ["O", 0.329, 0.9501, 0.9171], ["Dy", 0.838, 0.9841, 0.6722], ["O", 0.8152, 0.6794, 0.8184], ["O", 0.7046, 0.7199, 0.7615], ["Dy", 0.4966, 0.3095, 0.6747], ["O", 0.3329, 0.2124, 0.9558], ["O", 0.3059, 0.848, 0.7016], ["Dy", 0.87, 0.7327, 0.7323], ["O", 0.8747, 0.3145, 0.9171], ["O", 0.4817, 0.6821, 0.7071], ["O", 0.834, 0.5186, 0.9177], ["O", 0.539, 0.3997, 0.7721], ["O", 0.5436, 0.1991, 0.7096], ["O", 0.1713, 0.3574, 0.6479], ["Dy", 0.1264, 0.6484, 0.7267], ["O", 0.6371, 0.8148, 0.6484], ["O", 0.5187, 0.9333, 0.7575], ["O", 0.1671, 0.62, 0.8088]]}, "definitions": "The barrier for holes is the channel's valence edge less the insulator's, and that for electrons is the insulator's conduction edge less the channel's. By our own rule, the glass's valence edge passes over one filled level for every 20 anions, which in oxides usually puts it 0.2 to 0.7 eV under the highest, and with nitrogen can put it further. Its conduction edge passes over up to as many empty levels that are spread over fewer than ten atoms.", "run_times": ["r²SCAN and HSE06 on the channel's crystal in our DFT code (4 atoms): 11 s on 16 vCPUs (Intel Xeon).", "melt, quench and vibrations of the glass with PET-MAD, 6 runs (104 atoms): 2,718 to 3,386 s each on 4 vCPUs (AMD EPYC).", "r²SCAN relaxation of the glass in our DFT code, 6 runs (104 atoms): 102 to 587 s each on 16 vCPUs (AMD EPYC, Intel Xeon).", "levels of the glass in our DFT code, once with HSE06 and twice with dielectric-dependent PBE0, 6 runs (104 atoms): 257 to 673 s each on 16 vCPUs (AMD EPYC, Intel Xeon).", "melt and quench of the insulator on the channel with PET-MAD, 10 runs (281 atoms): 924 to 1,622 s each on 16 vCPUs (AMD EPYC, Intel Xeon).", "r²SCAN relaxation of the stack in our DFT code, 10 runs (371 atoms): 361 to 943 s each on 16 vCPUs (AMD EPYC, Intel Xeon)."]}